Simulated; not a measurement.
{"material": "amorphous SiO₂/largely crystalline HfO₂ with an oxide layer of 75% Ti and 25% Hg", "family": "dipole layers between amorphous silica and largely crystalline hafnia", "design": {"dopant": "Ti", "codopant": "Hg", "share": 25}, "added_cations_1e14_per_cm2": {"Hg": 1.81, "Ti": 5.44}, "method": "Learned potentials made this structure. NEP89 quenched the two films, and PET-MAD relaxed them, and then, with every mass set to 25 u, melted the middle of the stack at 5000 K, held it at 3200 K for 4.5 ps, cooled it to 1400 K in 9 ps and then to 100 K, and relaxed it. r²SCAN at 500 eV (PAW, Γ point, dipole correction) then relaxed it for up to 12 steps, towards 0.12 eV/Å. Atoms tagged 0 stayed where the potentials put them, and those tagged 2 moved as one body. The undoped stacks' and crystalline oxides' values were calculated beforehand in the DFT code, with the same PAW files. A threshold shift is the vacuum step of a blank, which is the same stack with a layer of HfO₂, less this stack's.", "check_against_measurements": "This method missed its check: for six elements, differences between mean shifts were 0.32 V off, where 0.25 was allowed and predicting no change gives 0.44. That supports a large change's direction, and not its size. The other quantities are unchecked. No measured shift was compared for Hg. Measured with Ti alone, in other stacks: about +0.25 V for 1 nm of its oxide (Maeng et al., Applied Physics Letters 96, 082905, 2010).", "limits": "There is no silicon channel, gate metal or fixed charge, and the layer was put at the interface by hand. The potentials have no explicit long-range electrostatics. PET-MAD's energies favour large dipoles more than r²SCAN's do, so it probably exaggerates differences between layers. The slab's free faces can set its gap. The melt's height is fixed by an assumed volume for each oxide, which the added thickness mostly repeats.", "note": "This is one small glass. Its step scatters from glass to glass by 0.6 to 1.2 V, depending on the layer, so only the mean of many is a prediction. A state's shares are as the DFT code divides it among the atoms, and another division would give other shares.", "zero_of_the_shifts": "The blank only adds HfO₂ to HfO₂, which should shift nothing, yet its vacuum step lies 0.26 ± 0.05 V from that of the stack with no layer, for an unknown cause. So the zero of these shifts is unsure by about that much, and those from the blank were mostly more negative than the measured ones.", "threshold_shift_of_all_cells_V": {"mean": -0.39, "standard_error": 0.068, "cells": 112, "mean_from_the_stack_with_no_layer": -0.12}, "r2SCAN": {"vacuum_step_hafnia_less_silica_eV": -0.853, "slab_gap_eV": 2.719, "highest_filled_state_shares": {"O": 0.96, "Si": 0.0, "Hf": 0.04, "Ti": 0.0, "Hg": 0.0}, "lowest_empty_state_shares": {"O": 0.42, "Si": 0.01, "Hf": 0.01, "Ti": 0.12, "Hg": 0.44}, "threshold_shift_V": -0.249, "largest_force_left_eV_per_angstrom": 0.178, "dopants": {"Hg": {"effective_coordination_number": 2.22, "oxygen_bond_angstrom": 2.031, "share_of_its_oxygens_on_Si": 0.25, "share_of_its_oxygens_on_Hf": 0.5}, "Ti": {"effective_coordination_number": 4.12, "oxygen_bond_angstrom": 1.844, "share_of_its_oxygens_on_Si": 0.5, "share_of_its_oxygens_on_Hf": 0.38}}, "Si_O_Si_bridges": 41, "oxygens_on_one_Si": 14, "O_O_bonds": 0}, "structure_from_the_learned_potentials": {"cell_angstrom": [10.5, 10.5, 29.0], "elements": "O Si O Si O O Si Si O Si O Si O O O O Si O O O O Si Si O O O Si O O O O O Si O O O O Si O O O O Si O O Si Si Si O O O Si O O Si O O O O O O Si Si O O O O O Si Si Si Si O O O O O Hf O Hf O Hf O O O O Hf O O O Hf O O O Hf Hf O O O O O Hf O O O Hf O O O O O Hf Hf Hf Hf Hf Hf O O Hf O O O O Hf Hf O Hf O O Hf O Hf O O O O Hf Hf Hf O O O O Ti O Ti O O O Hg O Hg O O O O Ti Ti O O O Ti O Ti O", "tags": "1100011110000011101010000110011010101000100101000000110010011111111111001212111211112212122112111112212212221221121221222122121222221111221212111111111111111111111111", "positions_angstrom": [[0.253, 5.573, 18.307], [6.897, 5.229, 12.047], [5.775, 4.204, 5.518], [0.482, 7.724, 6.162], [7.397, 4.171, 7.528], [2.072, 3.728, 9.932], [8.401, 0.218, 10.819], [5.635, 9.665, 14.502], [7.775, 3.891, 12.034], [7.151, 4.893, 6.082], [1.87, 5.605, 8.397], [2.647, 4.184, 8.408], [4.549, 8.046, 6.42], [10.038, 4.964, 7.393], [5.751, 5.196, 13.15], [6.369, 5.379, 10.512], [6.383, 6.777, 9.746], [0.224, 9.252, 5.617], [7.794, 7.534, 9.428], [6.677, 8.81, 7.532], [4.228, 10.194, 15.13], [1.114, 0.074, 6.07], [10.056, 5.0, 5.762], [2.691, 8.866, 8.323], [0.391, 0.531, 7.438], [0.98, 4.259, 12.157], [0.576, 4.517, 13.712], [0.072, 7.45, 7.737], [1.223, 1.496, 5.289], [10.47, 5.568, 9.957], [8.064, 1.47, 11.755], [8.544, 4.627, 5.258], [2.482, 8.816, 9.942], [0.797, 4.043, 5.282], [2.021, 8.708, 12.884], [3.434, 2.932, 5.573], [7.096, 10.189, 9.967], [5.918, 7.465, 7.051], [4.088, 4.281, 7.672], [10.306, 6.548, 5.28], [3.736, 9.457, 10.799], [8.363, 1.619, 7.623], [0.286, 5.98, 8.418], [9.786, 3.232, 10.499], [2.669, 10.062, 6.123], [9.217, 6.721, 13.111], [9.507, 0.617, 8.246], [7.537, 9.067, 8.878], [5.611, 6.534, 8.343], [2.092, 7.518, 6.11], [8.942, 9.605, 8.35], [4.738, 3.371, 6.476], [7.228, 2.735, 9.638], [9.549, 0.89, 9.843], [7.131, 2.637, 8.013], [1.788, 3.089, 7.535], [8.912, 7.844, 14.218], [5.706, 2.26, 7.246], [6.842, 6.506, 6.114], [4.088, 7.284, 12.471], [1.157, 9.634, 10.462], [8.256, 2.858, 10.909], [4.766, 8.586, 11.743], [5.712, 7.918, 10.651], [9.671, 5.32, 13.796], [2.265, 7.303, 10.551], [7.877, 6.498, 12.272], [1.717, 1.094, 15.964], [1.982, 6.459, 15.449], [0.6, 4.166, 10.583], [1.808, 2.898, 5.898], [3.081, 8.616, 6.757], [4.648, 7.776, 17.689], [2.054, 9.119, 23.738], [5.633, 2.452, 16.241], [5.555, 9.116, 23.734], [7.312, 8.413, 18.294], [0.599, 6.984, 19.68], [2.251, 7.922, 19.273], [3.806, 2.719, 23.301], [3.4, 7.166, 15.217], [3.681, 1.607, 19.522], [5.482, 2.791, 19.422], [3.496, 2.181, 14.241], [3.808, 4.189, 21.91], [7.307, 4.187, 21.919], [5.626, 4.072, 17.709], [2.064, 6.676, 23.683], [5.466, 8.132, 20.043], [0.304, 4.192, 21.922], [7.304, 2.714, 23.305], [1.998, 5.215, 16.402], [5.608, 0.332, 20.077], [9.054, 6.675, 23.69], [3.902, 6.811, 19.576], [0.362, 1.635, 19.604], [4.117, 0.316, 17.931], [9.633, 8.211, 19.324], [2.148, 5.497, 20.091], [2.058, 3.867, 23.73], [7.309, 1.462, 21.719], [5.579, 9.432, 18.543], [3.813, 6.717, 21.724], [0.297, 1.466, 21.724], [1.984, 2.865, 19.654], [5.558, 5.306, 22.207], [0.302, 9.437, 21.925], [7.308, 6.715, 21.728], [7.325, 5.432, 18.107], [3.803, 9.437, 21.918], [9.053, 3.866, 23.738], [9.062, 4.387, 18.505], [2.084, 4.408, 18.257], [3.806, 7.968, 23.311], [3.715, 1.402, 16.194], [0.304, 7.97, 23.318], [9.055, 5.307, 22.214], [2.025, 0.407, 20.074], [5.556, 1.423, 23.67], [7.305, 7.967, 23.315], [3.804, 1.462, 21.719], [8.924, 0.334, 20.046], [7.307, 9.434, 21.92], [5.556, 6.673, 23.684], [8.982, 9.706, 18.288], [0.303, 2.719, 23.308], [7.558, 2.964, 17.816], [5.556, 0.051, 22.201], [0.307, 6.718, 21.733], [9.053, 9.118, 23.742], [2.053, 0.054, 22.207], [5.552, 3.865, 23.731], [7.199, 6.813, 19.633], [3.459, 2.834, 17.645], [0.177, 10.113, 13.661], [8.931, 5.645, 20.115], [2.053, 1.427, 23.675], [9.053, 0.054, 22.208], [7.272, 1.779, 19.605], [2.058, 5.308, 22.208], [1.738, 5.746, 13.921], [9.051, 1.424, 23.682], [8.917, 1.886, 15.717], [5.655, 5.593, 20.108], [4.998, 7.011, 16.036], [3.952, 5.24, 18.279], [2.318, 7.061, 12.385], [5.47, 9.526, 12.864], [0.596, 3.29, 14.721], [9.005, 9.47, 11.608], [4.659, 3.64, 13.608], [0.013, 7.291, 12.254], [2.338, 0.396, 13.654], [10.379, 0.707, 17.903], [9.108, 2.892, 19.839], [0.863, 7.612, 15.641], [9.241, 9.518, 16.312], [10.157, 8.85, 15.024], [7.257, 1.484, 16.282], [6.028, 8.226, 15.142], [5.502, 5.306, 16.092], [7.17, 0.435, 17.92], [0.25, 9.152, 11.99], [0.251, 3.2, 17.649], [0.184, 2.081, 16.19], [6.739, 0.266, 14.996]]}, "structure_after_r2SCAN": {"cell_angstrom": [10.5, 10.5, 29.0], "elements": "O Si O Si O O Si Si O Si O Si O O O O Si O O O O Si Si O O O Si O O O O O Si O O O O Si O O O O Si O O Si Si Si O O O Si O O Si O O O O O O Si Si O O O O O Si Si Si Si O O O O O Hf O Hf O Hf O O O O Hf O O O Hf O O O Hf Hf O O O O O Hf O O O Hf O O O O O Hf Hf Hf Hf Hf Hf O O Hf O O O O Hf Hf O Hf O O Hf O Hf O O O O Hf Hf Hf O O O O Ti O Ti O O O Hg O Hg O O O O Ti Ti O O O Ti O Ti O", "tags": "1100011110000011101010000110011010101000100101000000110010011111111111001212111211112212122112111112212212221221121221222122121222221111221212111111111111111111111111", "positions_angstrom": [[0.212, 5.976, 18.337], [6.911, 5.352, 12.104], [5.775, 4.204, 5.518], [0.482, 7.724, 6.162], [7.397, 4.171, 7.528], [2.072, 3.753, 9.946], [8.402, 0.282, 10.825], [5.555, 10.04, 14.493], [7.841, 4.056, 11.952], [7.151, 4.893, 6.082], [1.87, 5.605, 8.397], [2.647, 4.184, 8.408], [4.549, 8.046, 6.42], [10.038, 4.964, 7.393], [5.883, 5.251, 13.313], [6.214, 5.533, 10.646], [6.286, 6.876, 9.789], [0.224, 9.252, 5.617], [7.743, 7.552, 9.478], [6.677, 8.81, 7.532], [4.176, 10.592, 15.13], [1.114, 0.074, 6.07], [10.056, 5.0, 5.762], [2.691, 8.866, 8.323], [0.391, 0.531, 7.438], [0.929, 4.332, 12.186], [0.528, 4.688, 13.727], [0.072, 7.45, 7.737], [1.223, 1.496, 5.289], [10.466, 5.6, 9.956], [8.058, 1.563, 11.731], [8.544, 4.627, 5.258], [2.498, 8.851, 9.94], [0.797, 4.043, 5.282], [1.932, 8.754, 12.89], [3.434, 2.932, 5.573], [7.122, 10.232, 9.947], [5.918, 7.465, 7.051], [4.088, 4.281, 7.672], [10.306, 6.548, 5.28], [3.67, 9.612, 10.809], [8.363, 1.619, 7.623], [0.286, 5.98, 8.418], [9.813, 3.252, 10.476], [2.669, 10.062, 6.123], [9.216, 6.918, 13.092], [9.507, 0.617, 8.246], [7.537, 9.067, 8.878], [5.611, 6.534, 8.343], [2.092, 7.518, 6.11], [8.942, 9.605, 8.35], [4.738, 3.371, 6.476], [7.218, 2.792, 9.631], [9.561, 0.914, 9.834], [7.131, 2.637, 8.013], [1.788, 3.089, 7.535], [9.018, 8.135, 14.14], [5.706, 2.26, 7.246], [6.842, 6.506, 6.114], [4.167, 7.517, 12.549], [1.106, 9.597, 10.375], [8.266, 2.942, 10.884], [4.761, 8.821, 11.751], [5.623, 8.106, 10.587], [9.651, 5.535, 13.832], [2.38, 7.34, 10.573], [7.826, 6.664, 12.337], [1.618, 1.386, 16.111], [1.947, 6.648, 15.44], [0.603, 4.214, 10.6], [1.808, 2.898, 5.898], [3.081, 8.616, 6.757], [4.584, 8.178, 17.713], [2.0, 9.576, 23.781], [5.509, 2.849, 16.273], [5.5, 9.574, 23.777], [7.26, 8.818, 18.339], [0.543, 7.394, 19.715], [2.188, 8.342, 19.299], [3.751, 3.177, 23.343], [3.345, 7.388, 15.208], [3.611, 2.016, 19.556], [5.415, 3.201, 19.435], [3.253, 2.537, 14.291], [3.753, 4.646, 21.952], [7.252, 4.645, 21.961], [5.604, 4.504, 17.752], [2.009, 7.134, 23.725], [5.392, 8.55, 20.078], [0.25, 4.649, 21.964], [7.249, 3.172, 23.348], [1.944, 5.416, 16.405], [5.562, 0.754, 20.108], [8.999, 7.132, 23.732], [3.827, 7.227, 19.605], [0.296, 2.067, 19.666], [4.047, 0.683, 17.983], [9.604, 8.652, 19.357], [2.098, 5.931, 20.134], [2.003, 4.325, 23.773], [7.254, 1.92, 21.761], [5.518, 9.835, 18.584], [3.758, 7.175, 21.767], [0.242, 1.923, 21.766], [1.908, 3.3, 19.76], [5.503, 5.764, 22.249], [0.248, 9.895, 21.967], [7.253, 7.173, 21.77], [7.272, 5.848, 18.162], [3.748, 9.895, 21.96], [8.998, 4.324, 23.781], [9.008, 4.809, 18.558], [2.034, 4.782, 18.322], [3.751, 8.426, 23.354], [3.608, 1.702, 16.254], [0.25, 8.428, 23.36], [9.0, 5.765, 22.257], [1.953, 0.836, 20.1], [5.501, 1.881, 23.713], [7.25, 8.425, 23.357], [3.749, 1.92, 21.761], [8.851, 0.747, 20.064], [7.252, 9.892, 21.963], [5.501, 7.131, 23.726], [8.916, 10.097, 18.297], [0.248, 3.177, 23.351], [7.492, 3.374, 17.852], [5.501, 0.508, 22.244], [0.252, 7.176, 21.775], [8.998, 9.576, 23.785], [1.998, 0.512, 22.25], [5.497, 4.323, 23.774], [7.139, 7.234, 19.683], [3.316, 3.154, 17.714], [0.213, 10.384, 13.566], [8.893, 6.092, 20.147], [1.998, 1.885, 23.718], [8.998, 0.512, 22.251], [7.208, 2.19, 19.633], [2.003, 5.765, 22.251], [1.715, 5.899, 13.922], [8.996, 1.882, 23.724], [8.83, 2.236, 15.8], [5.599, 6.018, 20.14], [4.938, 7.404, 16.066], [3.891, 5.624, 18.314], [2.41, 7.169, 12.416], [5.443, 9.82, 12.844], [0.523, 3.47, 14.741], [9.002, 9.568, 11.66], [4.583, 3.852, 13.677], [-0.035, 7.356, 12.122], [1.764, 1.23, 13.662], [10.277, 1.131, 17.95], [9.033, 3.326, 19.897], [0.832, 7.803, 15.64], [9.366, 9.778, 16.349], [10.236, 9.122, 15.019], [7.139, 1.874, 16.288], [5.963, 8.608, 15.154], [5.49, 5.719, 16.142], [7.099, 0.829, 17.919], [0.276, 9.204, 11.942], [0.18, 3.577, 17.743], [0.081, 2.368, 16.368], [6.675, 0.646, 14.989]]}, "run_times": ["melt and quench of 2 cells with the learned potential PET-MAD, 64 runs (166 atoms): 3,304 to 5,383 s each on 4 vCPUs (AMD EPYC, Intel Xeon).", "r²SCAN relaxation, 123 runs (166 atoms): 114 to 1,283 s each on 16 vCPUs (AMD EPYC, Intel Xeon).", "HSE06 single point, 4 runs (166 atoms): 434 to 530 s each on 16 vCPUs (AMD EPYC)."]}